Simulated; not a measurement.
{"formula": "Ti2TaFe3", "space_group": "P4/mmm", "property": "magnetocrystalline anisotropy and orbital moments", "method": {"name": "r²SCAN with spin–orbit coupling, in the projected form, by second variation, summed by tetrahedra", "program": "dft", "known_error": "On 20 ferromagnetic metals in our tests, given their measured structures and orders, it had the measured easy direction for 16 and the anisotropy constant within a factor of two for 10, but another order can reverse its sign. r²SCAN has no unique form for spins that can tilt. On 60 random magnets with small cells, in the DFT code but with smearing, older PAW data and coarser k-meshes, the spin–orbit part in its multicollinear form, which we trust less, differed from the projected form's by a median of 21%, and had the other sign for 6. In the projected form, second variation came within 10% of self-consistent runs for 56 of the 58 of those that had both."}, "notes": ["In the calculated order, spins are parallel out to 2.96 Å, and opposed in all of the Fe2–Fe2 pairs at 2.98 Å and in none of the Fe1–Fe1 pairs at 3.02 Å. An element's sites are numbered as they come in the structure. The real crystal's pattern can be another.", "With so heavy an element, second variation can be a third off a self-consistent result.", "The anisotropy is for 0 K, and includes the dipolar energy. We haven't tested the orbital moments against measurements.", "The remaining notes are on the crystal's structure and ground state.", "r²SCAN puts the magnetic metals Cr, Fe and Co too low in energy beside many of their compounds, so one that has been made can seem unstable, most of all where that element is among its competing phases.", "r²SCAN can give a metal moments that are too large, or that the real one lacks, and can choose the wrong order."], "caution": "The crystal's structure or ground state is in some doubt; see the notes after the results.", "structure": {"cell": {"a": 3.02, "c": 8.897}, "sites": [["Ti", "2g", 0, 0, 0.3373], ["Ta", "1a", 0, 0, 0], ["Fe", "1d", 0.5, 0.5, 0.5], ["Fe", "2h", 0.5, 0.5, 0.1673]], "relaxed_in": "r²SCAN", "starting_structure": "a calculated one from the Alexandria database"}, "values": {"anisotropy_constant_MJ_per_m3": 2.95, "anisotropy_energy_meV_per_magnetic_atom": 0.5, "easy_axis": "c", "direction_is_clear_of_the_k_point_error": true, "orbital_moments_μB": {"spins along c": {"Ti": -0.009, "Fe1": 0.025, "Fe2": 0.034}, "spins along a": {"Ti": -0.018, "Fe1": 0.027, "Fe2": 0.026}}}, "ground_state": {"method": "r²SCAN", "program": "dft", "energy_above_hull_meV_per_atom": 31, "magnetic_order": "antiferromagnetic", "kind_of_order_is_decided_in_this_method": false}, "notes_on_the_results": {"notes": ["Spin–orbit coupling is added to the collinear state by second variation. In r²SCAN the spin moments within atomic spheres are Ti ±0.63, Fe1 ±1.35, Fe2 ±1.35 μB. The magnetic atoms are taken to be those of Fe1 and Fe2.", "The easy axis is c. Spins at right angles to it, along a, cost 0.50 meV per magnetic atom more, so K = 2.95 MJ/m³, to within about 0.22 from the k-points and how they are summed.", "In meV per magnetic atom, the energy along a less that along c is made of +0.46 from spin–orbit coupling in second variation with smearing, +0.04 from removing the smearing and −0.01 from the dipolar fields between the atoms (without a sample's shape). Half the change in each element's spin–orbit energy is Ti +0.01, Ta +0.44, Fe −0.03. That splits what two elements cause together equally between them, and would add up to the first part if second order were exact.", "Orbital moments are means over a site's atoms, projected on orthogonalised (Löwdin) atomic orbitals, in second variation, and positive where parallel to the atom's spin.", "The dipolar part is summed over the spin density of the run without spin–orbit coupling. It leaves out each atom's field on itself, taking an atom to be all the points that lie nearest to it.", "In its projected form, r²SCAN sees the spin density only along the direction that is being tested, so a tilt of the spins away from that direction has no exchange field.", "The finest k-mesh has 2,304 points. The directions' energies are summed on it by tetrahedra, which have no smearing but converge more slowly with the k-mesh. The density, the spin and orbital moments and the elements' shares have a Gaussian smearing of 0.1 eV. The PAW data and the cutoff, of 561 eV, are the defaults of the DFT code.", "The remaining notes are on the crystal's structure and ground state.", "The magnetic order is undecided, since the lowest states are too close to rank with confidence."]}, "run_times": {"this_property": ["r²SCAN single point (12 atoms, 288 k-points, spin-polarised): 2.5 min on 4 vCPUs (Intel Xeon).", "NumPy and SciPy, dipolar sum over the spin density: 14 s on 4 vCPUs (Intel Xeon).", "r²SCAN single point with force-theorem magnetic anisotropy, continued from the converged state (12 atoms, 288 k-points, 2,304-point k-mesh for the non-self-consistent bands, spin-polarised): 13 min on 4 vCPUs (Intel Xeon).", "Together these used 61 vCPU-minutes."]}}